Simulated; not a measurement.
{"material": "amorphous SiO₂/largely crystalline HfO₂ with an oxide layer of Al", "family": "dipole layers between amorphous silica and largely crystalline hafnia", "design": {"dopant": "Al", "codopant": null, "share": 50}, "added_cations_1e14_per_cm2": {"Al": 7.26}, "method": "Learned potentials made this structure. NEP89 quenched the two films, and PET-MAD relaxed them, and then, with every mass set to 25 u, melted the middle of the stack at 5000 K, held it at 3200 K for 4.5 ps, cooled it to 1400 K in 9 ps and then to 100 K, and relaxed it. r²SCAN at 500 eV (PAW, Γ point, dipole correction) then relaxed it for up to 12 steps, towards 0.12 eV/Å. Atoms tagged 0 stayed where the potentials put them, and those tagged 2 moved as one body. The undoped stacks' and crystalline oxides' values were calculated beforehand in the DFT code, with the same PAW files. A threshold shift is the vacuum step of a blank, which is the same stack with a layer of HfO₂, less this stack's.", "check_against_measurements": "This method missed its check: for six elements, differences between mean shifts were 0.32 V off, where 0.25 was allowed and predicting no change gives 0.44. That supports a large change's direction, and not its size. The other quantities are unchecked. Measured with Al alone, in other stacks: +40 mV for each 10¹⁴/cm² (Suarez-Segovia et al., IEEE Electron Device Letters), and +0.12 V for 0.56 nm of its oxide (Zheng et al., IEEE Transactions on Electron Devices, 2022).", "limits": "There is no silicon channel, gate metal or fixed charge, and the layer was put at the interface by hand. The potentials have no explicit long-range electrostatics. PET-MAD's energies favour large dipoles more than r²SCAN's do, so it probably exaggerates differences between layers. The slab's free faces can set its gap. The melt's height is fixed by an assumed volume for each oxide, which the added thickness mostly repeats.", "note": "This is one small glass. Its step scatters from glass to glass by 0.6 to 1.2 V, depending on the layer, so only the mean of many is a prediction. A state's shares are as the DFT code divides it among the atoms, and another division would give other shares.", "zero_of_the_shifts": "The blank only adds HfO₂ to HfO₂, which should shift nothing, yet its vacuum step lies 0.26 ± 0.05 V from that of the stack with no layer, for an unknown cause. So the zero of these shifts is unsure by about that much, and those from the blank were mostly more negative than the measured ones.", "threshold_shift_of_all_cells_V": {"mean": 0.183, "standard_error": 0.08, "cells": 128, "mean_from_the_stack_with_no_layer": 0.448}, "r2SCAN": {"vacuum_step_hafnia_less_silica_eV": -2.08, "slab_gap_eV": 3.758, "highest_filled_state_shares": {"O": 0.96, "Si": 0.03, "Hf": 0.01, "Al": 0.0}, "lowest_empty_state_shares": {"O": 0.47, "Si": 0.0, "Hf": 0.49, "Al": 0.04}, "threshold_shift_V": 1.196, "largest_force_left_eV_per_angstrom": 0.106, "dopants": {"Al": {"effective_coordination_number": 3.96, "oxygen_bond_angstrom": 1.774, "share_of_its_oxygens_on_Si": 0.35, "share_of_its_oxygens_on_Hf": 0.65}}, "Si_O_Si_bridges": 44, "oxygens_on_one_Si": 9, "O_O_bonds": 0}, "structure_from_the_learned_potentials": {"cell_angstrom": [10.5, 10.5, 29.0], "elements": "O Si O O O O Si O O O Si O O Si O O Si Si Si O O Si O O O Si Si O Si O O O Si O O Si Si O O Si O Si O Si O O O O Si Si O O Si O O Si O O Si O O O O O O O Si O O O Si O O O Hf O O O O O Hf O O Hf O O Hf O O O Hf O O O Hf O O O Hf O Hf O O O O O O O O O O O Hf O O Hf Hf Hf O O Hf O O Hf Hf Hf Hf Hf Hf Hf O O O Hf Hf Hf O O O O O O Hf O Al O O O O O O O Al Al Al O Al O Al Al O O O Al", "tags": "01001000101100110111010010110011010010011000100000010010000101110110111111221222111211221221211221211122211212222211212222212122211111112111121211111111111111111111", "positions_angstrom": [[7.891, 5.193, 6.606], [9.368, 1.71, 10.661], [6.822, 0.282, 8.335], [1.609, 0.13, 8.286], [2.014, 1.61, 10.499], [0.536, 1.276, 6.164], [8.693, 3.921, 7.27], [8.406, 7.182, 8.307], [2.959, 9.663, 11.893], [0.491, 7.145, 8.199], [8.888, 4.582, 10.388], [7.825, 1.7, 10.164], [2.058, 3.404, 5.656], [9.74, 7.282, 9.246], [9.639, 6.048, 10.388], [7.024, 8.827, 10.141], [4.563, 2.6, 8.544], [0.786, 9.352, 15.46], [3.214, 5.268, 11.825], [7.35, 4.554, 10.925], [5.439, 8.671, 8.039], [9.774, 9.275, 11.63], [3.94, 5.146, 5.517], [1.858, 6.798, 5.926], [2.948, 5.543, 10.253], [4.308, 0.776, 6.216], [6.132, 5.601, 11.101], [0.469, 8.548, 12.39], [6.03, 9.64, 9.189], [7.02, 7.79, 6.133], [6.884, 6.825, 11.832], [4.924, 2.032, 12.195], [7.302, 1.797, 8.602], [9.793, 8.668, 10.096], [4.41, 7.724, 5.771], [0.564, 7.515, 6.603], [6.954, 8.415, 11.708], [9.622, 7.086, 5.975], [4.414, 2.258, 5.467], [3.375, 2.205, 11.417], [9.743, 0.454, 11.635], [1.221, 1.483, 9.088], [6.127, 2.892, 8.642], [3.434, 6.524, 6.253], [0.769, 7.728, 14.936], [3.928, 3.719, 7.59], [5.436, 10.142, 5.858], [4.317, 1.161, 7.807], [8.194, 6.815, 6.726], [3.628, 3.622, 6.001], [8.135, 2.38, 7.318], [9.899, 9.87, 16.085], [0.884, 2.815, 6.585], [3.536, 6.479, 7.863], [10.137, 1.437, 9.285], [1.424, 10.497, 6.664], [8.848, 4.271, 8.83], [2.868, 0.084, 5.928], [5.616, 8.594, 6.422], [9.613, 3.283, 11.12], [0.703, 9.109, 6.345], [4.85, 5.205, 12.053], [2.611, 1.517, 12.848], [4.851, 10.267, 10.102], [10.112, 3.799, 6.496], [4.032, 2.811, 10.033], [3.978, 6.482, 9.405], [1.507, 2.741, 8.101], [5.5, 5.923, 9.631], [8.325, 8.947, 12.368], [4.262, 9.178, 11.168], [3.946, 7.866, 10.267], [4.196, 3.27, 17.522], [2.922, 3.393, 19.644], [9.959, 0.601, 22.004], [8.211, 9.985, 21.717], [9.972, 1.02, 19.861], [6.459, 9.663, 23.528], [8.21, 7.261, 21.525], [8.206, 2.012, 21.517], [9.144, 3.578, 14.7], [5.517, 8.981, 12.245], [7.853, 0.719, 17.526], [4.708, 8.516, 23.106], [9.592, 3.368, 19.166], [8.007, 1.565, 14.645], [1.207, 8.517, 23.109], [1.207, 4.739, 21.719], [3.124, 8.529, 14.104], [4.708, 9.986, 21.714], [8.208, 3.262, 23.103], [5.251, 8.985, 16.524], [8.209, 4.736, 21.717], [2.552, 5.66, 16.249], [9.746, 5.111, 18.09], [2.959, 1.97, 23.473], [2.963, 7.221, 23.482], [10.139, 5.036, 15.817], [6.458, 5.85, 22.008], [2.897, 0.844, 19.894], [3.117, 4.895, 17.973], [1.188, 10.367, 14.301], [4.706, 4.738, 21.718], [6.455, 7.222, 23.476], [6.457, 1.97, 23.471], [4.486, 0.788, 17.747], [1.543, 1.453, 17.707], [4.704, 7.263, 21.522], [10.146, 6.04, 19.844], [4.706, 2.012, 21.517], [9.954, 1.969, 23.476], [1.208, 9.987, 21.716], [2.958, 0.601, 22.002], [1.205, 7.265, 21.527], [9.847, 2.306, 16.23], [8.183, 1.884, 19.392], [8.21, 8.515, 23.108], [2.253, 10.086, 18.433], [2.957, 9.663, 23.529], [1.204, 2.014, 21.519], [4.707, 3.262, 23.103], [9.96, 9.662, 23.532], [9.955, 7.22, 23.485], [1.06, 2.464, 19.493], [9.958, 5.852, 22.011], [3.993, 1.961, 15.998], [1.206, 3.265, 23.105], [6.46, 0.599, 22.001], [2.957, 5.853, 22.01], [6.151, 10.072, 17.922], [3.237, 8.465, 18.989], [1.121, 3.947, 17.846], [6.362, 0.805, 19.766], [6.427, 2.376, 13.468], [1.188, 7.36, 19.442], [4.59, 2.214, 19.366], [6.457, 4.411, 23.531], [6.232, 8.615, 19.14], [6.386, 5.95, 19.967], [0.684, 9.202, 19.055], [7.563, 3.949, 13.579], [9.957, 4.41, 23.533], [4.875, 7.266, 19.444], [2.956, 4.411, 23.533], [1.746, 7.762, 13.27], [2.16, 9.324, 16.484], [5.375, 2.79, 15.011], [0.139, 3.288, 13.595], [6.428, 3.245, 19.097], [7.887, 5.122, 17.578], [3.915, 0.278, 14.891], [2.342, 6.211, 12.777], [1.79, 2.887, 13.521], [3.814, 9.122, 15.58], [8.883, 0.802, 16.036], [2.865, 6.082, 19.706], [0.955, 6.27, 15.965], [2.719, 3.722, 12.175], [1.0, 2.699, 16.577], [6.471, 4.943, 18.545], [2.22, 2.761, 15.293], [4.959, 5.793, 17.976], [0.534, 6.728, 17.617], [2.762, 10.367, 13.49]]}, "structure_after_r2SCAN": {"cell_angstrom": [10.5, 10.5, 29.0], "elements": "O Si O O O O Si O O O Si O O Si O O Si Si Si O O Si O O O Si Si O Si O O O Si O O Si Si O O Si O Si O Si O O O O Si Si O O Si O O Si O O Si O O O O O O O Si O O O Si O O O Hf O O O O O Hf O O Hf O O Hf O O O Hf O O O Hf O O O Hf O Hf O O O O O O O O O O O Hf O O Hf Hf Hf O O Hf O O Hf Hf Hf Hf Hf Hf Hf O O O Hf Hf Hf O O O O O O Hf O Al O O O O O O O Al Al Al O Al O Al Al O O O Al", "tags": "01001000101100110111010010110011010010011000100000010010000101110110111111221222111211221221211221211122211212222211212222212122211111112111121211111111111111111111", "positions_angstrom": [[7.891, 5.193, 6.606], [9.348, 1.723, 10.644], [6.822, 0.282, 8.335], [1.609, 0.13, 8.286], [1.918, 1.592, 10.524], [0.536, 1.276, 6.164], [8.693, 3.921, 7.27], [8.406, 7.182, 8.307], [2.967, 9.838, 11.894], [0.491, 7.145, 8.199], [8.862, 4.6, 10.381], [7.809, 1.715, 10.16], [2.058, 3.404, 5.656], [9.74, 7.282, 9.246], [9.628, 6.062, 10.396], [6.984, 8.786, 10.152], [4.563, 2.6, 8.544], [0.346, 9.357, 15.384], [3.116, 5.258, 11.817], [7.324, 4.607, 10.916], [5.439, 8.671, 8.039], [9.71, 9.286, 11.589], [3.94, 5.146, 5.517], [1.858, 6.798, 5.926], [2.876, 5.591, 10.256], [4.308, 0.776, 6.216], [6.064, 5.6, 11.138], [0.422, 8.545, 12.32], [6.03, 9.64, 9.189], [7.02, 7.79, 6.133], [6.772, 6.824, 11.922], [4.65, 1.925, 12.252], [7.302, 1.797, 8.602], [9.749, 8.69, 10.059], [4.41, 7.724, 5.771], [0.564, 7.515, 6.603], [6.892, 8.408, 11.723], [9.622, 7.086, 5.975], [4.414, 2.258, 5.467], [3.203, 2.2, 11.426], [9.698, 0.455, 11.616], [1.221, 1.483, 9.088], [6.127, 2.892, 8.642], [3.434, 6.524, 6.253], [0.344, 7.71, 14.898], [3.928, 3.719, 7.59], [5.436, 10.142, 5.858], [4.317, 1.161, 7.807], [8.194, 6.815, 6.726], [3.628, 3.622, 6.001], [8.135, 2.38, 7.318], [9.459, 9.867, 16.029], [0.884, 2.815, 6.585], [3.536, 6.479, 7.863], [10.128, 1.448, 9.274], [1.424, 10.497, 6.664], [8.848, 4.271, 8.83], [2.868, 0.084, 5.928], [5.616, 8.594, 6.422], [9.589, 3.295, 11.114], [0.703, 9.109, 6.345], [4.754, 5.153, 12.053], [2.296, 1.574, 12.893], [4.862, 10.286, 10.094], [10.112, 3.799, 6.496], [3.963, 2.76, 10.034], [3.923, 6.534, 9.423], [1.507, 2.741, 8.101], [5.436, 5.968, 9.682], [8.285, 8.928, 12.356], [4.224, 9.247, 11.177], [3.865, 7.923, 10.291], [3.522, 3.232, 17.582], [2.232, 3.336, 19.685], [9.252, 0.569, 22.036], [7.505, 9.953, 21.749], [9.282, 0.994, 19.908], [5.753, 9.631, 23.561], [7.503, 7.229, 21.557], [7.5, 1.98, 21.55], [8.777, 3.589, 14.655], [5.473, 9.017, 12.257], [7.311, 0.699, 17.535], [4.002, 8.484, 23.138], [8.936, 3.337, 19.16], [7.569, 1.465, 14.63], [0.501, 8.485, 23.142], [0.501, 4.707, 21.752], [2.754, 8.542, 14.104], [4.001, 9.954, 21.746], [7.501, 3.23, 23.136], [4.732, 8.94, 16.6], [7.502, 4.704, 21.749], [1.917, 5.607, 16.274], [9.104, 5.095, 18.101], [2.253, 1.938, 23.505], [2.256, 7.189, 23.514], [9.497, 5.1, 15.83], [5.752, 5.818, 22.04], [2.235, 0.774, 19.915], [2.447, 4.864, 18.017], [0.802, 10.37, 14.249], [4.0, 4.706, 21.75], [5.748, 7.19, 23.509], [5.751, 1.938, 23.503], [3.932, 0.763, 17.771], [0.895, 1.4, 17.754], [3.998, 7.231, 21.554], [9.471, 6.013, 19.859], [4.0, 1.98, 21.549], [9.248, 1.937, 23.508], [0.501, 9.955, 21.749], [2.251, 0.569, 22.034], [0.498, 7.233, 21.559], [9.363, 2.296, 16.178], [7.523, 1.876, 19.425], [7.503, 8.483, 23.14], [1.604, 10.039, 18.431], [2.25, 9.631, 23.562], [0.498, 1.982, 21.552], [4.0, 3.23, 23.135], [9.253, 9.63, 23.565], [9.249, 7.188, 23.518], [0.38, 2.423, 19.51], [9.251, 5.82, 22.043], [3.552, 1.96, 16.006], [0.5, 3.233, 23.138], [5.754, 0.567, 22.034], [2.25, 5.821, 22.042], [5.59, 10.043, 17.977], [2.523, 8.386, 19.016], [0.482, 3.902, 17.843], [5.718, 0.788, 19.801], [6.056, 2.333, 13.566], [0.517, 7.351, 19.476], [3.92, 2.168, 19.394], [5.751, 4.379, 23.563], [5.515, 8.63, 19.25], [5.686, 5.922, 20.009], [0.017, 9.191, 19.045], [7.188, 3.902, 13.551], [9.251, 4.378, 23.565], [4.19, 7.242, 19.481], [2.25, 4.379, 23.565], [1.488, 7.637, 13.316], [1.672, 9.324, 16.465], [4.999, 2.793, 15.115], [-0.136, 3.455, 13.636], [5.753, 3.226, 19.128], [7.238, 5.137, 17.663], [3.498, 0.277, 14.932], [2.223, 6.159, 12.801], [1.499, 2.968, 13.506], [3.346, 9.138, 15.609], [8.4, 0.773, 16.061], [2.172, 6.028, 19.754], [0.352, 6.281, 15.992], [2.56, 3.728, 12.151], [0.518, 2.643, 16.576], [5.799, 4.925, 18.585], [1.783, 2.739, 15.331], [4.287, 5.769, 18.013], [-0.075, 6.714, 17.644], [2.406, 10.387, 13.448]]}, "run_times": ["melt and quench of 2 cells with the learned potential PET-MAD, 64 runs (164 atoms): 2,243 to 5,578 s each on 4 vCPUs (AMD EPYC, Intel Xeon).", "r²SCAN relaxation, 128 runs (164 atoms): 92 to 671 s each on 16 vCPUs (AMD EPYC, Intel Xeon).", "HSE06 single point, 4 runs (164 atoms): 344 to 856 s each on 16 vCPUs (AMD EPYC, Intel Xeon)."]}